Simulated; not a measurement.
{"formula": "Y4MgSn4", "space_group": "Pnma", "property": "Mössbauer parameters", "of": {"nucleus": "119Sn"}, "method": {"name": "r²SCAN", "program": "dft", "known_error": "In our tests its isomer shifts missed 27 measured ones by 0.12 mm/s on average, and its splittings were typically a quarter off, and too large for tin(II)."}, "notes": ["The parameters are for atoms at rest. Velocities are for the γ ray of 23.87 keV. The splitting has the sign of eQVzz, for the excited level's tabulated quadrupole moment Q of −132 mb (Stone, IAEA, INDC(NDS)-0833, 2021). A site's number counts its element's sites in the structure's order.", "The isomer shift is against CaSnO₃ or SnO₂, from the density at the nucleus by a straight line that is fitted to the measured shifts of 27 sites. How well it ranks similar crystals hasn't been tested.", "Spin–orbit coupling is left out, which can move the gradients at and beside Sn. In our tests it moved some heavy elements' by next to nothing, and Bi's in Bi₂Se₃ by over half.", "Where the asymmetry is near 1, the signs and Vzz's axis say little."], "structure": {"cell": {"a": 7.622, "b": 15.481, "c": 8.194}, "sites": [["Y", "8d", 0.0008, 0.0918, 0.1833], ["Y", "8d", 0.1637, 0.6278, 0.3297], ["Mg", "4c", 0.1635, 0.25, 0.4912], ["Sn", "4c", 0.0244, 0.25, 0.9065], ["Sn", "4c", 0.3023, 0.25, 0.1508], ["Sn", "8d", 0.182, 0.0378, 0.5371]], "relaxed_in": "r²SCAN", "starting_structure": "a guess, made by putting other elements into another crystal's structure, and relaxing or resizing it with learned potentials"}, "values": {"sites": {"Sn1": {"isomer_shift_mm_per_s": 1.86, "quadrupole_splitting_mm_per_s": -1.15, "Vzz_1e21_V_per_m2": 12.9, "asymmetry": 0.69, "Vzz_axis": "at 88° to its shortest bond (to Mg)"}, "Sn2": {"isomer_shift_mm_per_s": 1.86, "quadrupole_splitting_mm_per_s": -1.62, "Vzz_1e21_V_per_m2": 18.3, "asymmetry": 0.65, "Vzz_axis": "towards a neighbouring Sn"}, "Sn3": {"isomer_shift_mm_per_s": 1.86, "quadrupole_splitting_mm_per_s": 1.49, "Vzz_1e21_V_per_m2": -15.9, "asymmetry": 0.93, "Vzz_axis": "at 40° to its shortest bond (to Y)"}}, "mean_isomer_shift_mm_per_s": 1.86}, "ground_state": {"method": "r²SCAN", "program": "dft", "energy_above_hull_meV_per_atom": 0, "magnetic_order": "none"}, "notes_on_the_results": {"notes": ["By Löwdin's projections, Sn1's valence shell holds 1.38 s and 3.33 p electrons, of which the p orbital along the axis of Vzz holds 0.99 electrons, and the two across it 1.17 each on average; Sn2's valence shell holds 1.43 s and 3.34 p electrons, of which the p orbital along the axis of Vzz holds 0.89 electrons, and the two across it 1.22 each on average; Sn3's valence shell holds 1.38 s and 3.28 p electrons, of which the p orbital along the axis of Vzz holds 1.19 electrons, and the two across it 1.04 each on average. These counts move charge from anions to cations, so they compare only between sites with like neighbours, and to about 0.03 electron. In our tests such counts followed large changes of a gradient, but not always those of about 10%. In a few test crystals an s electron was worth about +3.6 mm/s of shift, and a p electron −0.4."]}, "run_times": {"this_property": ["r²SCAN single point with electric field gradients, 2 runs (36 atoms): 55 s (64 k-points) and 95 s (120 k-points) on 16 vCPUs (Intel Xeon).", "r²SCAN single point (36 atoms, 100 k-points): 33 s on 16 vCPUs (AMD EPYC).", "Together these used 49 vCPU-minutes."]}}